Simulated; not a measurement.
{"formula": "Li2BiS3", "space_group": "P-1", "property": "electric field gradients and quadrupole couplings", "method": {"name": "r²SCAN", "program": "dft", "known_error": "In our tests on 74 crystals, 83 quadrupole couplings of various elements lay typically 10% from the measured ones, and within 25% four times in five, though small ones can be far off."}, "notes": ["The gradients are for atoms at rest. Vzz is the tensor's principal value of largest size. A coupling is the size of eQVzz/h, for the isotope's tabulated quadrupole moment Q (Stone, IAEA, INDC(NDS)-0833, 2021, and for Bi arXiv:2503.19488). A site's number counts its element's sites in the structure's order. The gradients are calculated with harder PAW data than usual, which can change the gradients at elements other than Bi by about a tenth.", "Spin–orbit coupling is left out, which can move the gradients at and beside Bi. In our tests it moved some heavy elements' by next to nothing, and Bi's in Bi₂Se₃ by over half.", "The remaining notes are on the crystal's structure and ground state.", "Without spin–orbit coupling, the gap in r²SCAN of a compound of Pb, Bi or Po can be far wider than the real one, as it is in PbTe and Bi₂Te₃.", "With spin–orbit coupling a gap in r²SCAN is usually too narrow, so it needn't be nearer the real one than the gap without."], "caution": "The crystal's structure or ground state is in some doubt; see the notes after the results.", "values": {"sites": {"Li1": {"Vzz_1e21_V_per_m2": -0.083, "asymmetry": 0.72, "isotope": "7Li", "quadrupole_coupling_size_MHz": 0.08, "highest_NQR_line_MHz": 0.043}, "Li2": {"Vzz_1e21_V_per_m2": 0.129, "asymmetry": 0.72, "isotope": "7Li", "quadrupole_coupling_size_MHz": 0.125, "highest_NQR_line_MHz": 0.068}, "Bi": {"Vzz_1e21_V_per_m2": -33.4, "asymmetry": 0.46, "Vzz_axis": "at 38° to its shortest bond (to S)", "isotope": "209Bi", "quadrupole_coupling_size_MHz": 341, "highest_NQR_line_MHz": 55.8}, "S1": {"Vzz_1e21_V_per_m2": 12.0, "asymmetry": 0.09, "isotope": "33S", "quadrupole_coupling_size_MHz": 20.1, "highest_NQR_line_MHz": 10.1}, "S2": {"Vzz_1e21_V_per_m2": 25.1, "asymmetry": 0.21, "isotope": "33S", "quadrupole_coupling_size_MHz": 42.2, "highest_NQR_line_MHz": 21.2}, "S3": {"Vzz_1e21_V_per_m2": -8.95, "asymmetry": 0.8, "isotope": "33S", "quadrupole_coupling_size_MHz": 15.0, "highest_NQR_line_MHz": 8.27}}}, "structure": {"cell": {"a": 5.88, "b": 6.78, "c": 7.365, "alpha": 78.26, "beta": 69.19, "gamma": 73.48}, "sites": [["Li", "2i", 0.1006, 0.115, 0.2956], ["Li", "2i", 0.2353, 0.6963, 0.0369], ["Bi", "2i", 0.3246, 0.2766, 0.5912], ["S", "2i", 0.1165, 0.7427, 0.3785], ["S", "2i", 0.1542, 0.3731, -0.002], ["S", "2i", 0.4467, 0.9002, 0.7521]], "relaxed_in": "r²SCAN", "starting_structure": "a calculated one from the Alexandria database"}, "ground_state": {"method": "r²SCAN", "program": "dft", "energy_above_hull_meV_per_atom": 46, "magnetic_order": "none"}, "notes_on_the_results": {"notes": ["By Löwdin's projections, Bi's p orbital along the axis of Vzz holds 0.83 electrons, and the two across it 0.71 each on average. These counts move charge from anions to cations, so they compare only between sites with like neighbours, and to about 0.03 electron. In our tests an imbalance of under 0.2 electron followed the gradient poorly.", "The remaining notes are on the crystal's structure and ground state.", "Learned potentials relaxed some other structures of this formula and put them higher, and DFT didn't calculate them, so one may still be lower."]}, "run_times": {"this_property": ["r²SCAN single point with electric field gradients (12 atoms, 168 k-points, 800 eV cutoff): 17 s on 16 vCPUs (Intel Xeon).", "r²SCAN single point (12 atoms, 168 k-points): 15 s on 16 vCPUs (Intel Xeon).", "Together these used 8.5 vCPU-minutes."]}}